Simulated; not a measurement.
{"formula": "Tl2Ni3S4", "space_group": "Fmmm", "property": "spin–orbit splittings at the band edges", "method": {"name": "r²SCAN with spin–orbit coupling", "program": "dft", "known_error": "In our tests on 11 semiconductors with no atom heavier than tellurium, r²SCAN's split-off energies were typically 5% under the measured ones (in Carrier and Wei, arXiv:cond-mat/0403409), while its gaps are usually too narrow, and its spin splittings have had only one test against measurement (Sakano et al., arXiv:1205.3005)."}, "notes": ["The bands, and so the gap, were made self-consistent with spin–orbit coupling, with no atom moved.", "The crystal has an inversion, which with time reversal keeps every level twofold, so no band's spins are split.", "Coordinates of k are in the reciprocal axes of the conventional cell."], "caution": "The crystal's structure or ground state is in some doubt; see the notes after the results.", "structure": {"cell": {"a": 5.798, "b": 9.986, "c": 12.916}, "sites": [["Tl", "8i", 0, 0, 0.3477], ["Ni", "4a", 0, 0, 0], ["Ni", "8e", 0.25, 0.25, 0], ["S", "16m", 0, 0.1666, 0.1112]], "relaxed_in": "r²SCAN", "starting_structure": "a calculated one, made by putting other elements into a structure from the Materials Project or the Crystallography Open Database and relaxing it with the learned potential PET-OMat"}, "values": {"r²SCAN_gap_without_the_coupling_eV": 0.59, "r²SCAN_gap_with_the_coupling_eV": 0.53, "valence_top_at": "near k = (0.67, 0, 0)", "conduction_bottom_at": "Γ", "valence_spin_splitting_meV": 0, "valence_spin_splitting_coefficient_α_eV_Å": 0, "conduction_spin_splitting_meV": 0, "conduction_spin_splitting_coefficient_α_eV_Å": 0}, "ground_state": {"method": "r²SCAN", "program": "dft", "energy_above_hull_meV_per_atom": 0, "magnetic_order": "none"}, "notes_on_the_results": {"notes": ["Without the coupling, neither edge is a threefold level that lies clear of the other bands, so no split-off energy is given.", "The remaining notes are on the crystal's structure and ground state.", "Without spin–orbit coupling, a narrow gap in r²SCAN of a compound of Sb, Te, Hg or Tl can be too wide as well as too narrow."]}, "run_times": {"this_property": ["r²SCAN+SOC single point with band energies (9 atoms, 96 k-points, with a search for the band edges over many further k-points): 9 s on 16 vCPUs (Intel Xeon)."]}}